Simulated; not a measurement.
{"formula": "Ni(C2H8N2)(C2O4)", "space_group": "C2/m", "property": "electric field gradients and quadrupole couplings", "method": {"name": "r²SCAN+rVV10", "program": "our DFT code", "known_error": "In our tests on 74 crystals, none a known magnet or with a U, 83 quadrupole couplings lay typically 10% from the measured ones, but small ones can be far off, and in four salts with nearly degenerate d orbitals Fe's Mössbauer splittings were mostly 1.6 to 3 times too large."}, "notes": ["The gradients are for atoms at rest. Vzz is the tensor's principal value of largest size. A coupling is the size of eQVzz/h, for the isotope's tabulated quadrupole moment Q (Stone, IAEA, INDC(NDS)-0833, 2021). A site's number counts its element's sites in the structure's order.", "The gradient at Ni is less sure than the known error says. In our repeats of gradients over 0.3 × 10²¹ V/m² that passed our other checks, our DFT code's and VASP's sizes differed by over a quarter at 17 of 48 sites of Ni and 12 of 44 of Ir, against 4% of all others.", "The gradients are those of the magnetic state, whose order, uneven filling of the orbitals or slight distortion can give a site a gradient or an asymmetry that the structure's symmetry forbids. Where it makes a site's atoms differ, the largest is given. An NQR line leaves out the hyperfine field of that order, which would split it.", "Our tests had no ²H, and no ¹⁴N in a molecule. Where water or a CH₃, NH₃ or NH₄ group turns, a measured coupling is an average, and can be far smaller.", "The remaining notes are on the crystal's structure and ground state.", "Without a U, the gap in r²SCAN+rVV10 of a compound with moments on an open d shell can be several times too narrow.", "r²SCAN+rVV10 can choose the wrong magnetic order, or give one to a crystal that really has none."], "values": {"sites": {"N": {"Vzz_1e21_V_per_m2": -6.56, "asymmetry": 0.32, "Vzz_axis": "at 67° to the line to its nearest atom, an H", "isotope": "14N", "quadrupole_coupling_size_MHz": 3.24, "highest_NQR_line_MHz": 2.69}, "H1": {"Vzz_1e21_V_per_m2": 2.69, "asymmetry": 0.05, "isotope": "2H", "quadrupole_coupling_size_MHz": 0.186, "highest_NQR_line_MHz": 0.142}, "H2": {"Vzz_1e21_V_per_m2": 3.39, "asymmetry": 0.09, "isotope": "2H", "quadrupole_coupling_size_MHz": 0.234, "highest_NQR_line_MHz": 0.181}, "Ni": {"Vzz_1e21_V_per_m2": -5.46, "asymmetry": 0.02, "isotope": "61Ni", "quadrupole_coupling_size_MHz": 21.4, "highest_NQR_line_MHz": 10.7}, "C1": {"Vzz_1e21_V_per_m2": 3.55, "asymmetry": 0.26}, "C2": {"Vzz_1e21_V_per_m2": 2.74, "asymmetry": 0.39}, "O": {"Vzz_1e21_V_per_m2": -10.7, "asymmetry": 0.67, "isotope": "17O", "quadrupole_coupling_size_MHz": 6.64, "highest_NQR_line_MHz": 1.85}}}, "structure": {"cell": {"a": 7.516, "b": 8.234, "c": 5.368, "beta": 109.41}, "sites": [["N", "4i", 0.2968, 0, 0.1369], ["H", "8j", 0.1505, 0.3921, 0.1845], ["H", "8j", 0.1588, 0.4002, 0.746], ["Ni", "2a", 0, 0, 0], ["C", "4h", 0, 0.094, 0.5], ["C", "4i", 0.3931, 0, 0.9384], ["O", "8j", 0.0047, 0.1637, 0.2942]], "relaxed_in": "r²SCAN+rVV10", "starting_structure": "a measured one from the Crystallography Open Database"}, "ground_state": {"method": "r²SCAN+rVV10", "program": "our DFT code", "energy_above_hull_meV_per_atom": 88, "magnetic_order": "antiferromagnetic"}, "notes_on_the_results": {"notes": ["By Löwdin's projections, N's p orbital along the axis of Vzz holds 1.67 electrons, and the two across it 1.27 each on average. These counts move charge from anions to cations, so they compare only between sites with like neighbours, and to about 0.03 electron. In our tests such counts followed large changes of a gradient, but not always those of about 10%."]}, "run_times": {"this_property": ["Our DFT code, r²SCAN+rVV10 single point with electric field gradients (38 atoms, 160 k-points, spin-polarised): 46 s on 16 vCPUs (AMD EPYC).", "Our DFT code, r²SCAN+rVV10 single point (38 atoms, 160 k-points, spin-polarised): 60 s on 16 vCPUs (Intel Xeon).", "Together these used 28 vCPU-minutes."]}}